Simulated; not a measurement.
{"formula": "CoRhIrPt", "space_group": "P4mm", "property": "magnetocrystalline anisotropy and orbital moments", "method": {"name": "r²SCAN with spin–orbit coupling, in the projected form, by second variation, summed by tetrahedra", "program": "dft", "known_error": "On 20 ferromagnetic metals in our tests, given their measured structures and orders, it had the measured easy direction for 16 and the anisotropy constant within a factor of two for 10, but another order can reverse its sign. r²SCAN has no unique form for spins that can tilt. On 60 random magnets with small cells, in the DFT code but with smearing, older PAW data and coarser k-meshes, the spin–orbit part in its multicollinear form, which we trust less, differed from the projected form's by a median of 21%, and had the other sign for 6. In the projected form, second variation came within 10% of self-consistent runs for 56 of the 58 of those that had both."}, "notes": ["With so heavy an element, second variation can be a third off a self-consistent result.", "The anisotropy is for 0 K, and includes the dipolar energy. We haven't tested the orbital moments against measurements.", "The remaining notes are on the crystal's structure and ground state.", "r²SCAN puts the magnetic metals Cr, Fe and Co too low in energy beside many of their compounds, so one that has been made can seem unstable, most of all where that element is among its competing phases.", "r²SCAN can give a metal moments that are too large, or that the real one lacks, and can choose the wrong order."], "structure": {"cell": {"a": 2.693, "c": 7.506}, "sites": [["Co", "1a", 0, 0, 0], ["Rh", "1a", 0, 0, 0.4849], ["Ir", "1b", 0.5, 0.5, 0.235], ["Pt", "1b", 0.5, 0.5, 0.756]], "relaxed_in": "r²SCAN", "starting_structure": "a calculated one from the Alexandria database"}, "values": {"anisotropy_constant_MJ_per_m3": 6.65, "anisotropy_energy_meV_per_magnetic_atom": 2.3, "easy_axis": "c", "direction_is_clear_of_the_k_point_error": true, "orbital_moments_μB": {"spins along c": {"Co": 0.096, "Rh": 0.025, "Ir": 0.015, "Pt": 0.068}, "spins along a": {"Co": 0.088, "Rh": 0.01, "Ir": -0.001, "Pt": 0.075}}}, "ground_state": {"method": "r²SCAN", "program": "dft", "energy_above_hull_meV_per_atom": 51, "magnetic_order": "antiferromagnetic"}, "notes_on_the_results": {"notes": ["In the calculated order, spins are parallel out to 6.02 Å, and opposed in all of the Co–Co pairs at 7.51 Å and in none at 7.62 Å. The real crystal's pattern can be another.", "Spin–orbit coupling is added to the collinear state by second variation. In r²SCAN the spin moments within atomic spheres are Co ±2.07, Rh ±0.44, Ir ±0.15, Pt ±0.33 μB. The magnetic atoms are taken to be those of Co.", "The easy axis is c. Spins at right angles to it, along a, cost 2.26 meV per magnetic atom more, so K = 6.65 MJ/m³, to within about 0.43 from the k-points and how they are summed.", "In meV per magnetic atom, the energy along a less that along c is made of +2.27 from spin–orbit coupling in second variation with smearing, +0.08 from removing the smearing and −0.08 from the dipolar fields between the atoms (without a sample's shape). Half the change in each element's spin–orbit energy is Co −0.61, Rh +0.06, Ir +1.66, Pt +1.08. That splits what two elements cause together equally between them, and would add up to the first part if second order were exact.", "Orbital moments are means over a site's atoms, projected on orthogonalised (Löwdin) atomic orbitals, in second variation, and positive where parallel to the atom's spin.", "The dipolar part is summed over the spin density of the run without spin–orbit coupling. It leaves out each atom's field on itself, taking an atom to be all the points that lie nearest to it.", "In its projected form, r²SCAN sees the spin density only along the direction that is being tested, so a tilt of the spins away from that direction has no exchange field.", "The finest k-mesh has 3,200 points. The directions' energies are summed on it by tetrahedra, which have no smearing but converge more slowly with the k-mesh. The density, the spin and orbital moments and the elements' shares have a Gaussian smearing of 0.1 eV. The PAW data and the cutoff, of 627 eV, are the defaults of the DFT code."]}, "run_times": {"this_property": ["r²SCAN single point (8 atoms, 400 k-points, spin-polarised): 46 s on 4 vCPUs (Intel Xeon).", "NumPy and SciPy, dipolar sum over the spin density: 3 s on 4 vCPUs (Intel Xeon).", "r²SCAN single point with force-theorem magnetic anisotropy, continued from the converged state (8 atoms, 400 k-points, 3,200-point k-mesh for the non-self-consistent bands, spin-polarised): 6.0 min on 4 vCPUs (Intel Xeon).", "Together these used 27 vCPU-minutes."]}}